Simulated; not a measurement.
{"formula": "Ag2WO4", "space_group": "Fd-3m", "property": "relaxed structure and ground state", "method": {"name": "r²SCANh", "program": "dft", "in_general": "The crystal is relaxed with density functional theory in a plane-wave PAW code, using r²SCANh, a hybrid of r²SCAN with a tenth of exact exchange, with spin. DFT starts from a learned potential's guess (PET-MAD or PET-OMat) where that lies near the starting structure, and from the starting structure too where the guess goes far. A few collinear magnetic orders are tried wherever a moment survives, and the relaxation keeps the starting symmetry unless such an order lowers it. All this is at 0 K, for perfectly ordered crystals, without zero-point energy, spin–orbit coupling, a Hubbard U or long-range dispersion forces. Here r²SCAN relaxes each crystal first and searches its magnetic orders. r²SCANh then relaxes it again on a coarser k-mesh, and its energy is corrected to the usual mesh by the change that r²SCAN shows between the two. That leaves an error of about 2 meV per atom in an insulator, and up to 20 in a metal. Where both functionals give a crystal no moments and a gap of over 0.15 eV, and r²SCAN shows that the coarser mesh displaces its structure, that is corrected in the same way."}, "structure": {"origin_choice": 2, "cell": {"a": 9.346}, "sites": [["Ag", "16c", 0, 0, 0], ["W", "8b", 0.375, 0.375, 0.375], ["O", "32e", 0.2651, 0.2651, 0.2651]], "relaxed_in": "r²SCANh", "starting_structure": "a calculated one from the Open Quantum Materials Database", "before_relaxation": {"space_group": "Fd-3m", "origin_choice": 2, "cell": {"a": 9.34}, "sites": [["Ag", "16c", 0, 0, 0], ["W", "8b", 0.375, 0.375, 0.375], ["O", "32e", 0.2635, 0.2635, 0.2635]]}}, "values": {"volume_Å3_per_atom": 14.58, "density_g_per_cm3": 7.54, "formation_energy_eV_per_atom": -1.387, "band_gap_eV": 3.03, "least_direct_gap_eV": 3.03, "magnetic_order": "none"}, "notes_on_the_results": {"notes": ["Relaxed Ag₂WO₄: space group Fd-3m, 14 atoms in the primitive cell, 14.58 Å³ per atom, 7.54 g/cm³", "Neighbours: Ag has 6 O at 2.49 Å [AgO₆ octahedron, angles 84 to 96°]. W has 4 O at 1.78 Å [WO₄ tetrahedron]. O has 1 W at 1.78 Å and 3 Ag at 2.49 Å. The shortest Ag–Ag distance is 3.30 Å and Ag–W 3.87 Å.", "Formation energy: −1.387 eV per atom, from fcc Ag (space group Fm-3m), bcc W (space group Im-3m) and O₂ molecules.", "Magnetism: no moments.", "r²SCAN had relaxed the crystal to 14.57 Å³ per atom.", "Band gap (r²SCANh): 3.03 eV, direct, at Γ. On this structure r²SCAN's gap is 2.13 eV, and direct."]}, "run_times": {"this_calculation": ["The learned potential PET-MAD, first guess at the structure, which DFT may not use (14 atoms): 17 s on 4 vCPUs (AMD EPYC).", "r²SCAN single point, 4 runs (14 atoms): from 4 s (3×3×3 k-mesh) to 10 s (4×4×4 k-mesh, spin-polarised) on 4 vCPUs (AMD EPYC), summing to 28 s.", "r²SCAN relaxation (14 atoms, 4×4×4 k-mesh, 5 steps): 12 s on 4 vCPUs (AMD EPYC).", "r²SCANh relaxation (14 atoms, 3×3×3 k-mesh, 4 steps): 27 s on 16 vCPUs (Intel Xeon).", "r²SCAN single point with band energies, 2 runs (14 atoms, 4×4×4 k-mesh): 7 s (bands at 2 k-points) and 9 s (bands at 32 k-points) on 4 vCPUs (AMD EPYC).", "r²SCANh single point (14 atoms, 4×4×4 k-mesh): 19 s on 16 vCPUs (Intel Xeon).", "Together these used 17 vCPU-minutes."]}}